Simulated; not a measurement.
{"formula": "Cr2N", "space_group": "P-31m", "property": "relaxed structure and ground state", "method": {"name": "PBE", "program": "VASP 6.6.1", "in_general": "The crystal is relaxed with density functional theory in VASP, a plane-wave PAW code, using PBE, a GGA functional, with spin. DFT starts from a learned potential's guess (PET-MAD or PET-OMat) where that lies near the starting structure, and from the starting structure too where the guess goes far. A few collinear magnetic orders are tried wherever a moment survives, and the relaxation keeps the starting symmetry unless such an order lowers it. All this is at 0 K, for perfectly ordered crystals, without zero-point energy, spin–orbit coupling, a Hubbard U or long-range dispersion forces. VASP gives the energies, forces and stresses, and our own optimiser moves the atoms and the cell, with the stress corrected for the finite cutoff."}, "structure": {"cell": {"a": 4.777, "c": 4.457}, "sites": [["Cr", "6k", 0.3308, 0, 0.2488], ["N", "1a", 0, 0, 0], ["N", "2d", "1/3", "2/3", 0.5]], "relaxed_in": "PBE", "starting_structure": "a measured one from the Crystallography Open Database", "before_relaxation": {"space_group": "P-31m", "cell": {"a": 4.811, "c": 4.477}, "sites": [["Cr", "6k", 0.333, 0, 0.2491], ["N", "1a", 0, 0, 0], ["N", "2d", "1/3", "2/3", 0.5]]}}, "values": {"volume_Å3_per_atom": 9.79, "density_g_per_cm3": 6.67, "formation_energy_eV_per_atom": -0.392, "band_gap_eV": 0.0, "magnetic_order": "antiferromagnetic", "net_spin_moment_μB_per_formula_unit": 0.0, "largest_atomic_spin_moment_μB": 0.9}, "measured": ["Measured at an unlisted temperature: a = 4.811 Å and c = 4.477 Å (Cabana et al., Inorganic Chemistry, 2004; COD 4311894). The relaxed volume is 1.9% smaller. In the measured cell, the relaxed fractional coordinates put every atom within 0.02 Å of its measured place."], "notes_on_the_results": {"notes": ["Relaxed Cr₂N: space group P-31m, 9 atoms in the primitive cell, 9.79 Å³ per atom, 6.67 g/cm³", "Neighbours: Cr has 3 N (1 at 1.93 and 2 at 1.95 Å) and 12 Cr at 2.72 to 2.77 Å. N1 has 6 Cr at 1.93 Å [NCr₆ octahedron]. N2 has 6 Cr at 1.95 Å [NCr₆ octahedron].", "Formation energy: −0.392 eV per atom, from antiferromagnetic bcc Cr (space group Im-3m) and N₂ molecules.", "Magnetism: antiferromagnetic, with no net moment. Spins are opposed in 2/3 of the Cr–Cr pairs at 2.74 Å and in 2/3 at 2.77 Å. The spins form alternating (100) layers, 1.4 Å apart. The pairs that N bridges at over 140° are Cr–N–Cr at 3.86 Å (180°) and 3.90 Å (179°), all parallel. The moments within atomic spheres, whose radii are about 0.4 of each atom's shortest bond and so grow with it, are Cr ±0.90 and ±0.82; N1 ±0.04; N2 ±0.03 μB. DFT often gives a metal weak moments that the real one lacks, so these may not be real.", "This is the lowest state found from 20 collinear starts. On the structure relaxed from parallel spins, rougher runs with fewer k-points give the states these energies in meV per Cr, by the share of Cr–Cr pairs that are opposed: this order (2/3 at 2.67 Å, 2/3 at 2.73 Å and none at 3.88 Å), −2.6; 2/3 at 2.67 Å, 4/9 at 2.73 Å and 2/3 at 3.88 Å (0.2 μB on Cr), −0.1; no moments, 0. With each relaxed and with the full k-points, this state lies 6.8 meV per Cr below the state without moments.", "This order strains the crystal by up to 0.6% and shifts atoms by up to 0.03 Å, which is averaged out in the structure above.", "Band gap (PBE): none, so it is a metal. The density of states at the Fermi level, averaged over about 0.1 eV, is 0.92 per eV per atom."]}, "run_times": {"this_calculation": ["VASP, PBE single point, 19 runs (9 atoms): from 44 s (324 k-points, light settings) to 9.3 min (7×7×7 k-mesh, spin-polarised, light settings) on 16 vCPUs (AMD EPYC), summing to 47 min.", "VASP, PBE single point, 8 runs (18 atoms, spin-polarised): from 3.8 min (150 k-points, light settings) to 17 min (324 k-points) on 32 vCPUs, summing to 54 min.", "The learned potential PET-OMat, finite-difference Hessian to precondition DFT's relaxation, 11 runs: from 8 s (9 atoms) to 16 s (18 atoms) on 4 vCPUs, summing to 2.1 min.", "VASP, PBE relaxation, 6 runs (9 atoms): from 2.4 min (9×9×9 k-mesh, 2 steps) to 8.9 min (7×7×7 k-mesh, spin-polarised, 5 steps) on 16 vCPUs (AMD EPYC), summing to 40 min.", "VASP, PBE relaxation, 5 runs (18 atoms, spin-polarised): from 16 min (120 k-points, 5 steps) to 22 min (144 k-points, 6 steps) on 32 vCPUs, summing to 96 min.", "VASP, PBE single point with band energies (18 atoms, 324 k-points, bands at 228 k-points, spin-polarised): 20 min on 32 vCPUs (Intel Xeon).", "Together these used 115 vCPU-hours."]}}